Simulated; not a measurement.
{"formula": "TmCd", "space_group": "Pm-3m", "property": "the elastic constants, and the bulk, shear and Young's moduli", "method": {"name": "small strains, starting from the crystal as relaxed in vdW-DF2", "program": "VASP 6.6.1", "run_in": "vdW-DF2", "as_run": ["VASP strained the relaxed crystal, in vdW-DF2."], "in_general": "The cell is strained slightly along each independent direction, its atoms are relaxed, and the elastic constants are read from the stresses, in the ground state's own method and magnetic order. The moduli are Hill's means for a dense polycrystal at 0 K. They say how a perfect crystal gives at first, and nothing of when it yields or breaks. Our DFT code, VASP or ABINIT gives the forces and stresses, and our own scripts fit the constants to them. Outside our DFT code they also relax the atoms, and they correct VASP's stress for its cutoff.", "caveats": ["Our PAW files hold the 4f electrons of Tm in the core, as those of a trivalent ion, so its 4f moments and levels are left out unless a method treats that shell by name."]}, "notes": ["VASP strained the relaxed crystal, in vdW-DF2."], "caution": "Some of these results are doubtful; see the notes after them.", "values": {"bulk_modulus_in_GPa": 53, "shear_modulus_in_GPa": 22, "Young's_modulus_in_GPa": 57}, "structure": {"cell": {"a": 3.777}, "sites": [["Tm", "1a", 0, 0, 0], ["Cd", "1b", 0.5, 0.5, 0.5]], "relaxed_in": "vdW-DF2", "starting_structure": "a measured one from the Crystallography Open Database"}, "notes_on_the_results": {"notes": ["Elastic constants in GPa (atoms relaxed under strains of about 2%): C₁₁ = 67.0, C₁₂ = 46.1, C₄₄ = 34.9.", "A polycrystal, by Hill's mean: bulk modulus 53.1 GPa, shear modulus 21.6 GPa, Young's modulus 57.0 GPa, Poisson's ratio 0.32. The crystal is so anisotropic that the mean is only a rough guide, since Reuss's and Voigt's bounds put the shear modulus between 18.0 and 25.1 GPa."]}, "run_times": {"this_calculation": ["The learned potential PET-OMat, finite-difference Hessian to precondition DFT's relaxation, 2 runs (2 atoms): 1 s each on 4 vCPUs (Intel Xeon).", "VASP, vdW-DF2 relaxation in a fixed cell for the elastic constants, 2 runs (2 atoms, 22×22×22 k-mesh, 1 step): 2.1 to 2.4 min each on 16 vCPUs.", "Together these used 72 vCPU-minutes."]}}